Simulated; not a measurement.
{"formula": "BaAg2HfF8", "space_group": "P2/m", "property": "orbital make-up of the electronic states", "method": {"name": "r²SCAN, with Löwdin's projections of the states", "program": "our DFT code", "known_error": "In our tests on 61 crystals, our DFT code and VASP agreed within 0.05 eV on a centre and 1 point on a share nine times in ten, but another choice of orbitals often changes a share by 10 to 60% of itself, and typically moves a centre by 0.1 eV, or by 0.3 for an early metal's d and 0.7 for a metal's p."}, "notes": ["Our DFT code projects the states on free atoms' orbitals, made orthogonal by Löwdin's method, and our own script averages over energy, so counts and shares are approximate.", "A shell's centre is the mean energy of the middle 80% of its filled states, over all its element's atoms, and its marks are the means around their 10% and 90% points. Its count includes its share of the bonds, so a formally empty shell has one too.", "What a shell has below the lowest energy that is counted, as in the 2s bands of N, O and F, is left out, so its count can be short.", "Energies are from the valence-band top, and states are counted down to −12 eV, or −17 for Ba 5p. A shell may have gaps between its marks, so its centre is a mean and needn't be a level. Weight in a distant band can pull a mark far out, and the centre too.", "The shares of the highest filled and the lowest empty state are means over any states that are degenerate with them. Those within 0.3 eV can differ, since a flatter band nearby can outweigh that state.", "The empty d shell of Ba is projected on for the shares, and not for the counts.", "The d shell of Ba is wide enough to take in part of the neighbours' states, so its weight in the filled states can be too high.", "These states are calculated without spin–orbit coupling, which would split Ba 5p and Hf 5d.", "The remaining notes are on the crystal's structure and ground state.", "r²SCAN puts Cu's and Ag's filled d levels too high, so such a compound's gap is typically 1 to 2 eV too narrow, and can close."], "caution": "Some of these results are doubtful; see the notes after them.", "values": {"filled_shells": {"Ag 4d": {"electrons_per_atom": 9.9, "centre_eV": -0.96, "lower_mark_eV": -2.4, "upper_mark_eV": -0.4}, "Ba 5p": {"electrons_per_atom": 5.9, "centre_eV": -10.83, "lower_mark_eV": -11.0, "upper_mark_eV": -9.5}, "Hf 5d": {"electrons_per_atom": 1.4, "centre_eV": -5.49, "lower_mark_eV": -6.0, "upper_mark_eV": -4.3}, "F 2p": {"electrons_per_atom": 5.7, "centre_eV": -4.13, "lower_mark_eV": -5.7, "upper_mark_eV": -2.6}}, "shares_within_0.3_eV_of_the_valence_band_top_percent": {"Ag 4d": 75, "F 2p": 23, "the rest": 1}, "shares_within_0.3_eV_of_the_conduction_band_bottom_percent": {"F 2p": 4, "Ag 4d": 1, "Ba 5d": 1, "Hf 5d": 1, "the rest": 92}, "shares_of_the_highest_filled_state_percent": {"Ag 4d": 74, "F 2p": 26, "the rest": 1}, "shares_of_the_lowest_empty_state_percent": {"F 2p": 3, "Ag 4d": 2, "Ba 5d": 1, "Hf 5d": 1, "the rest": 94}}, "structure": {"cell": {"a": 4.454, "b": 7.858, "c": 5.586, "beta": 95.83}, "sites": [["Ag", "2i", 0, 0.2472, 0], ["Ba", "1g", 0.5, 0, 0.5], ["Hf", "1h", 0.5, 0.5, 0.5], ["F", "2m", -0.0207, 0, 0.2459], ["F", "2n", 0.1121, 0.5, 0.2834], ["F", "4o", 0.3922, 0.3061, 0.7121]], "relaxed_in": "r²SCAN", "starting_structure": "a calculated one from the Alexandria database"}, "ground_state": {"method": "r²SCAN", "program": "our DFT code", "energy_above_hull_meV_per_atom": 97, "magnetic_order": "none"}, "notes_on_the_results": {"notes": ["The highest energy at which Ba 5p holds most of the states is −10.56 eV, and the next band begins 4.45 eV above that.", "The rest of the states lies in shells that aren't named, such as most elements' outer s, or in no orbital, as between the atoms. At the conduction-band bottom it is so large that the named shells are a poor description. Most metals' empty p shells aren't projected on, so their neighbours' counts and shares take in part of that weight."]}, "run_times": {"this_property": ["Our DFT code, r²SCAN single point with density of states, 2 runs (12 atoms, 120 k-points, 910-point k-mesh for the density of states): 20 to 26 s each on 16 vCPUs (AMD EPYC).", "Of these, the runs added for the analysis of the shells (methods run: r²SCAN) used 6.9 vCPU-minutes.", "Of these, the runs added for the analysis of the band edges (methods run: r²SCAN) used 5.3 vCPU-minutes.", "A calculation may also rest on runs that weren't added for it."]}}